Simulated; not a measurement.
{"formula": "Hf4TiRh5", "space_group": "P4/mmm", "property": "plasma frequency and Fermi velocity", "method": {"name": "r²SCAN", "program": "The DFT code and BoltzTraP2 26.3.1", "known_error": "In our tests on 28 metals, its plasma frequencies missed the measured ones by 13% in the median and were mostly too high, most of all in the magnets Fe and FeSn, at 1.7 and 2.6 times the measured."}, "notes": ["BoltzTraP2 interpolated the bands from 1995 irreducible k-points. The sums over the Fermi surface are at 300 K, without spin–orbit coupling. The plasma frequency is Drude's, unscreened. All electrons are taken to have one mean free path λ, which isn't calculated. Correlations that make electrons heavier are left out."], "structure": {"cell": {"a": 3.195, "c": 16.38}, "sites": [["Hf", "2g", 0, 0, 0.1921], ["Hf", "2g", 0, 0, 0.3968], ["Ti", "1a", 0, 0, 0], ["Rh", "1d", 0.5, 0.5, 0.5], ["Rh", "2h", 0.5, 0.5, 0.0906], ["Rh", "2h", 0.5, 0.5, 0.2925]], "relaxed_in": "r²SCAN", "starting_structure": "a calculated one from the Alexandria database"}, "values": {"plasma_frequency_eV": 5.33, "rms_fermi_velocity_1e5_m_per_s": 4.58, "resistivity_times_mean_free_path_1e-16_ohm_m2": 8.37, "lowest_plasma_frequency_eV": 3.7, "highest_plasma_frequency_eV": 5.98, "resistivity_times_mean_free_path_along_best_axis_1e-16_ohm_m2": 6.67, "resistivity_times_mean_free_path_along_worst_axis_1e-16_ohm_m2": 17.1}, "ground_state": {"method": "r²SCAN", "program": "dft", "energy_above_hull_meV_per_atom": 80, "magnetic_order": "none"}, "notes_on_the_results": {"notes": ["The plasma frequency is 5.98 eV in the ab plane and 3.70 along c, with a root mean square of 5.33. On their own k-mesh, these sums have 0.87 states per eV and atom at the Fermi level.", "The resistivity times λ is 6.67 × 10⁻¹⁶ Ω m² in the ab plane and 17.1 along c, with a harmonic mean of 8.37."]}, "run_times": {"this_property": ["r²SCAN single point with band energies (10 atoms, 288 k-points, bands at 57 k-points): 35 s on 4 vCPUs (Intel Xeon).", "r²SCAN single point with band energies, 9 runs (10 atoms, 288 k-points): from 17 s (bands at 144 k-points) to 44 s (bands at 320 k-points) on 16 vCPUs, summing to 4.9 min.", "BoltzTraP2, band interpolation and Boltzmann transport, 5 runs (10 atoms, 11 bands): from 5 s (308 irreducible k-points) to 28 s (1,995 irreducible k-points) on 4 vCPUs (AMD EPYC), summing to 57 s.", "Together these used 84 vCPU-minutes."]}}